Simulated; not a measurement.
{"formula": "Ba6HfO8", "space_group": "Fm-3m", "property": "Seebeck coefficient against doping and temperature", "of": {"carriers": "holes"}, "method": {"name": "Boltzmann equation at a constant relaxation time, on HSE06's bands with spin–orbit coupling, as our own script fitted them to its levels and r²SCAN's", "program": "The DFT code and BoltzTraP2 26.3.1", "known_error": "In our only tests with gaps over 1 eV in r²SCAN, on three oxides and TiCoSb, whose gaps reach 2.2 eV, it fell short of all 14 measured coefficients, typically by a third."}, "notes": ["BoltzTraP2 interpolated the bands from 36 k-points that symmetry leaves distinct, and misses further points near the edges by about 2 meV.", "Each mass is that of one parabolic band with as many holes and the same conductivity or Seebeck coefficient.", "While one sign of carrier conducts, the coefficient depends on how the relaxation time changes with energy, and not on its length. The second set of values has scattering in proportion to the density of states, which in doped crystals missed measurements by more, nearly always falling short, and sometimes had the wrong sign.", "Doping only moves the Fermi level in the static crystal's bands, which is crude at 10²¹ per cm³. Phonon drag and polarons are left out, and whether the crystal can be so doped or so heated isn't calculated.", "The remaining notes are on the crystal's structure and ground state.", "The gap in r²SCAN is typically 20 to 30% too narrow, by our tests."], "caution": "Some of these results are doubtful; see the notes after them.", "values": {"net_doping_per_cm3": [1e+18, 1e+19, 1e+20, 1e+21], "seebeck_coefficient_microvolt_per_K": {"300 K": [646, 450, 274, 134], "600 K": [776, 578, 382, 196], "900 K": [827, 629, 431, 237]}, "seebeck_coefficient_with_scattering_by_density_of_states_microvolt_per_K": {"300 K": [486, 292, 128, 49], "600 K": [648, 450, 259, 106], "900 K": [732, 534, 338, 157]}, "conductivity_over_relaxation_time_1e18_per_ohm_m_s": {"300 K": [0.016, 0.16, 1.6, 15], "600 K": [0.013, 0.13, 1.2, 11], "900 K": [0.0096, 0.096, 0.96, 8.9]}, "fermi_level_below_the_valence_band_top_eV": {"300 K": [-0.11, -0.05, 0.02, 0.11], "600 K": [-0.31, -0.19, -0.07, 0.07], "900 K": [-0.54, -0.36, -0.18, 0.01]}, "conductivity_mass_in_electron_masses": {"300 K": [1.7, 1.7, 1.8, 1.9], "600 K": [2.2, 2.2, 2.3, 2.5], "900 K": [2.9, 2.9, 3.0, 3.2]}, "seebeck_mass_in_electron_masses": {"300 K": [3.3, 3.3, 3.8, 5.2], "600 K": [4.5, 4.5, 4.5, 4.6], "900 K": [4.4, 4.4, 4.4, 4.4]}, "highest_power_factor_over_relaxation_time_1e10_W_per_m_K2_s": {"300 K": 26, "600 K": 44, "900 K": 50}, "doping_at_that_power_factor_per_cm3": {"300 K": 1e+21, "600 K": 1e+21, "900 K": 1e+21}, "seebeck_coefficient_at_that_power_factor_microvolt_per_K": {"300 K": 134, "600 K": 196, "900 K": 237}, "gap_of_these_bands_eV": 3.74}, "structure": {"cell": {"a": 10.761}, "sites": [["Ba", "24d", 0, 0.25, 0.25], ["Hf", "4a", 0, 0, 0], ["O", "8c", 0.25, 0.25, 0.25], ["O", "24e", 0.1992, 0, 0]], "relaxed_in": "r²SCAN", "starting_structure": "a calculated one from the Alexandria database"}, "ground_state": {"method": "r²SCAN", "program": "dft", "energy_above_hull_meV_per_atom": 67, "magnetic_order": "none"}, "notes_on_the_results": {"notes": ["The bands are r²SCAN's, corrected by a fit to HSE06's own levels at 32 k-points. Near the edges the fit misses a point that is left out of it by about 3 meV, on average.", "The bands have a gap of 3.74 eV, against a gap of 2.75 eV in r²SCAN with spin–orbit coupling.", "Within 0.3 eV of their top, the valence bands have maxima at Γ (one valley), at Γ (one valley, shared by 2 bands, 0.05 eV lower), at X (3 valleys, 0.09 eV lower), at W (6 valleys, 0.11 eV lower) and further off at other points. Valleys with a barrier of under 15 meV between them count as one.", "The highest power factor is sought among the dopings of 10¹⁷ to 10²¹ per cm³ that give the coefficient the carriers' own sign, and leave the Fermi level within 0.5 eV of the gap. At 300, 600 and 900 K it is still rising at one of those limits."]}, "run_times": {"this_property": ["r²SCAN+SOC single point with band energies, 3 runs (15 atoms, 3×3×3 k-mesh): from 8 s (bands at 5 k-points) to 25 s (bands at 43 k-points) on 16 vCPUs (Intel Xeon), summing to 51 s.", "r²SCAN+SOC single point with band energies, 2 runs (15 atoms, 3×3×3 k-mesh): 20 s (bands at 2 k-points) and 31 s (bands at 3 k-points) on 4 vCPUs (Intel Xeon).", "Gaussian-process model of a hybrid's correction to the bands, 3 runs: 1 s each on 4 vCPUs (AMD EPYC), summing to 3 s.", "HSE06+SOC single point with band energies, 2 runs (15 atoms, 16 k-points, light settings): 2.3 min (bands at 18 k-points) and 2.5 min (bands at 11 k-points) on 16 vCPUs (Intel Xeon).", "BoltzTraP2, band interpolation and Boltzmann transport (15 atoms, 16 bands, 36 irreducible k-points): 5 s on 4 vCPUs (AMD EPYC).", "BoltzTraP2, band interpolation and search for valleys (15 atoms, 16 bands, 36 irreducible k-points): 2 s on 4 vCPUs (AMD EPYC).", "Together these used 94 vCPU-minutes."]}}